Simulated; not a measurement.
{"title": "Selective deposition: MoO₂Cl₂ [dichlorodioxomolybdenum] on a layer of the inhibitor Hacac [acetylacetone (enol)] on bare Ru(0001)", "layer": {"each_molecule_binds_by": "Hacac → C₅H₇O₂* + ½ H₂", "molecules_in_the_full_cell": 4, "molecules_per_nm2": 2.5, "note": "The layer is taken as given here, whether or not it would form and last at a process's temperature."}, "notation": "A star marks what is bound to the surface, and an inhibitor's group is written as its formula in square brackets.", "series": [{"series": "Selective deposition: MoO₂Cl₂ [dichlorodioxomolybdenum] on a layer of Hacac [acetylacetone (enol)] on each surface", "what_changes": "the surface"}, {"series": "Selective deposition: each precursor on a layer of Hacac [acetylacetone (enol)] on bare Ru(0001)", "what_changes": "the precursor"}, {"series": "Selective deposition: MoO₂Cl₂ [dichlorodioxomolybdenum] on a layer of each inhibitor on bare Ru(0001)", "what_changes": "the inhibitor"}], "method": {"slab": "The slab was cut from the bulk crystal, with 4 atomic layers. The lowest 2 are held at the bulk's places. Its pattern was then repeated in a wider cell. Learned potentials proposed the layer's packing. For this record DFT relaxed all but the 50 held atoms of the slab's 156 (Ru₁₀₀C₂₀H₂₈O₈), in a periodic cell of 13.49 by 13.49 Å at 120° (1.57 nm²) that is 27.5 Å high. Those atoms and that height are the full layer's.", "dft": "Plane-wave PAW DFT, with a cutoff of 540 eV (around which the plane waves fade out), a 2×2 mesh of k-points shifted from Γ by 0.5 and 0.5 of a step, Gaussian smearing of 0.2 eV and a dipole correction. Each gas is one molecule in a box, at the same cutoff. Structures were converged on r²SCAN+rVV10's own forces, to 0.05 eV/Å, or at worst 0.1, unless a doubt says otherwise, by our optimiser, in which a learned potential only chooses the next point. Each energy is then a single point with a search for lower electronic states, magnetic ones included. The values in optB88-vdW and rev-vdW-DF2 are such single points on r²SCAN+rVV10's structures, and not those methods' own minima or saddles.", "search": "The structures were proposed by the potential PET-MAD (PET-MAD-S 1.6, learned from r²SCAN without spin), with D3(BJ) added. For binding, the whole precursor was dropped on the layer from up to 32 starts, and the lowest were briefly annealed with the layer. A reaction's own start counts as bound too, unless the potential's way in to it has a hump that would hinder it. A lower start behind such a hump is noted, or listed as a reaction if it binds by over 1.8 eV. Each search's energies count from the lowest, in DFT, of a few forms of the layer alone, among them any lower one that it had itself made. These reactions were searched, unless a note says otherwise: the sort that is fastest on the clean face and up to two others, at the roomiest places that the layer leaves, and the likeliest of a few sorts of attack on the inhibitor. For each, the precursor was lowered into the layer from up to 32 starts, held with its bonds half made, and annealed. The lowest structures were climbed to saddles, or scanned along those bonds. Where the top was low, the precursor was also drawn back out by stages, to look for a higher point on its way in. DFT then converged the best path's top and its products, but didn't follow the path between them. A saddle has a negative curvature in DFT along the reacting bonds, and may have soft unstable motions besides. Where none was reached, the top is a structure that springs held, without the springs' energy, which can lie above or below the true saddle. Where the way in has a top too, the values are for the one whose free energy at 500 K is estimated to be higher, and each rate takes whichever is higher by its own method and temperature. A second learned potential also annealed some of the best structures, and its structure is used where DFT found that clearly lower. A lower pose or path, or another reaction altogether, may exist.", "states": "All of these are r²SCAN+rVV10's, unless a key names another method. An atom's number is its place in the cell, and a bonded neighbour is any atom within about 1.3 times the sum of the covalent radii, which at a saddle can be a mere contact. Energies count from the surface before the step, with any arriving gas far away. Atoms' moments are Hirshfeld's. The dipole is the whole cell's, and is positive where its positive end is on top. The room above a site is the mean distance to the inhibitors' nearest heavy atom from points 1.5, 3 and 4.5 Å above it, each counted up to 6 Å. Positions are those of the precursor and the atoms that hold it, with the vacuum along +z.", "rates": "Rates are by transition-state theory, from each named method's energies on r²SCAN+rVV10's structures, with a value for each temperature. The spread is the range of the methods' logarithms. rev-vdW-DF2 and optB88-vdW are close kin, so their agreement shows little. Gases are ideal, with their translation, rigid rotation, symmetry number and spin. Vibrations from the clean face are r²SCAN+rVV10's harmonic ones for the same sort of state without the inhibitor, so they leave out any entropy that crowding takes. Estimated vibrations come from a rule of ours, which turns a gas's rigid motions into soft vibrations and is fitted to calculated ones, so their prefactors are only typical ones. On 919 calculated states, most of them outside that fit, it misses the free energy's thermal part by 12% on average (about 13-fold in a rate at 280 °C), and by far more with bulky ligands, so it's shifted to match a like calculated state where there is one. Every site is taken to cover 0.2 nm², to match the calculated one, to ignore its neighbours and to trap each molecule that strikes it while it's empty. Desorption follows from that by detailed balance. “At once” marks a constant over kT/h, about 10¹³ s⁻¹, where this theory fails and no spread is given. A reaction's rate is how fast an unreacted site is converted for good, if that were its only reaction. A product can fall back until its by-product leaves, or until a further step uses it up, which is assumed to take a second. Only the time that a site spends unreacted is counted, so a rate can exceed that step's. A reaction with no barrier, whose product lies below the bound molecule, is taken straight from the gas, with no wait as that molecule, so its rate is an upper limit. The rate includes the wait for a molecule, so it can't exceed the collisions, and methods that all reach that limit may still differ on the barrier. Tunnelling, other conformers and a weakly bound molecule's free gliding are left out, so the spread isn't the whole error. These are single steps on an ideal face, and not rates of growth."}, "known_errors": ["This method's transition states missed our check against measurements: r²SCAN+rVV10 put 18 of 19, mostly of small molecules on silicon and metals, lower against the gas than experiments do, and was off by 0.38 eV on average (76% of their mean size, or 3.7 decades in a rate at 250 °C), and rev-vdW-DF2 by 0.30 eV (59%). A second check judged r²SCAN+rVV10's mean errors by pass marks that we fixed beforehand. Its measurements are mostly of small molecules, and its desorptions mostly of weakly bound ones, near 200 K. The 55 free-energy barriers to desorption from metals were 22% off, mostly too high, which passes, but is no better than guessing one value for all (rev-vdW-DF2 was 30% off, mostly too low, and misses). Without Au and Ag r²SCAN+rVV10's error is 32%, which would miss. The 31 on bare oxides and graphite were 18% off, which passes (rev-vdW-DF2 was 29% off, and misses). The 20 prefactors of desorption were 1.5 decades off, mostly too high, which only just passes, but is no better than guessing one value for all. The 16 free-energy barriers to a first reaction on metals were 26% off, mostly too low, which misses (rev-vdW-DF2 was 26% off, mostly too low, and misses). The 14 free-energy barriers to a layer's decomposition on metals were 51% off, mostly too high, which misses, and is no better than guessing one value for all (rev-vdW-DF2 was 50% off, and misses). The worst was four times too high, in a perfect layer that left its fragments no free site, and 3 more layers gave no value. The 10 chances that a precursor reacts at a collision were 4.2 decades off, too high in 8, which misses, and is no better than guessing one value for all (rev-vdW-DF2 was 4.0 decades off, too high in 8, and misses). About half of those references are our estimates from the dose that saturates a face, whereas the calculation is for its best site. The 12 chances that H₂ or CH₄ reacts at a collision with a metal were 1.6 decades off, too high in 12, which passes (rev-vdW-DF2 was 1.0 decades off, too high in 10, and passes). The 43 full layers' densities were 27% off, which misses. On metals the outcome was right for 42 of 43 molecules that react on heating, and 18 of 27 that leave whole, which misses. Another 5 of its slowest cases hadn't ended. No rate was checked for a precursor of Mo, Ru or Hf, on a native oxide, or for any precursor on a layer.", "The layer is one packing in a small periodic cell, on an ideal slab, and a missing molecule repeats in every cell. A real layer has a range of gaps, and boundaries and dirt, and can spread aside to make room. A co-reactant can also change it, as by hydrolysing a silane's remaining ligands. So these numbers don't say whether a real film grows. No barrier in a layer has been checked against a measurement.", "Forty cases on layers were searched again, from another seed and with twice the effort. In r²SCAN+rVV10, 76 bound states moved by 0.06 eV on average (5% of the binding), and three were lower by 0.2 to 0.9 eV. 126 reactions' tops moved by 0.15 eV (13% of their mean distance from the gas's level): 12 were lower by 0.2 to 1.3 eV, and 14 higher by 0.2 to 1.0. So the fastest rate at 250 °C moved over a hundredfold on 17 of 75 faces. Both searches share their potentials and their rules for sites, and can miss the same path.", "Outside the rates, energies are electronic ones, extrapolated to no smearing, with no zero-point, thermal or entropy terms and no spin–orbit coupling. They hold for this slab and coverage, and the slab's size wasn't varied for this case.", "These are calculated steps on ideal slabs, and no forecast of whether or where a film grows, even where the methods agree. A rule that we built on such steps called 22 of 50 published cases of selective deposition rightly (44%), where always saying “no selectivity” gets 25."], "on_the_full_layer": {"the_layer_alone": {"room_above_the_roomiest_site_Å": 2.9, "work_function_eV": 3.36, "dipole_e_Å": 1.52}, "binding": {"value": {"quantity": "adsorption energy of the whole precursor, which is negative where it binds", "eV": {"r²SCAN+rVV10": -1.2, "optB88-vdW": -1.0, "rev-vdW-DF2": -0.77}, "agreement": "The slab's 3 methods with dispersion agree on the sign, and span 0.43 eV, or 36% of r²SCAN+rVV10's value."}, "held_by": "bonding of its O to the face's Ru, bonding of its Mo to an inhibitor's O and hydrogen bonding of its O to an inhibitor's H", "shortest_distances_Å": {"its O to an inhibitor's H": 2.08, "its Mo to an inhibitor's O": 2.26, "its O to the face's Ru": 2.04}, "height_of_its_Mo_above_the_undisturbed_layer's_highest_heavy_atom_Å": -2.1, "bader_charge_of_the_bound_molecule_e": -0.69}, "reactions": [{"sort": "scission of its Mo–Cl bond", "equation": "MoO₂Cl₂ → MoO₂Cl* + Cl*"}, {"sort": "scission of its Mo–O bond", "equation": "MoO₂Cl₂ → MoOCl₂* + O*", "outcome": "DFT converged a saddle, which in the learned potential leads from the whole precursor to the products.", "doubts": ["Some of these results are doubtful; see the notes after them."], "values": [{"quantity": "energy of the saddle, from the layer and the gas apart", "eV": {"r²SCAN+rVV10": -0.48, "optB88-vdW": -0.54, "rev-vdW-DF2": -0.3}, "agreement": "The slab's 3 methods with dispersion agree on the sign, and span 0.24 eV, or 50% of r²SCAN+rVV10's value."}, {"quantity": "barrier, from the bound precursor to the saddle", "eV": {"r²SCAN+rVV10": 0.72, "optB88-vdW": 0.46, "rev-vdW-DF2": 0.46}, "agreement": "The slab's 3 methods with dispersion span 0.26 eV, or 36% of r²SCAN+rVV10's value."}, {"quantity": "that top less the same reaction's on the clean face, each from its own reactants apart, in its own cell and at its own best site, which needn't be the same one", "eV": {"r²SCAN+rVV10": 2.59, "optB88-vdW": 1.93, "rev-vdW-DF2": 2.22}, "agreement": "The slab's 3 methods with dispersion agree on the sign, and span 0.66 eV, or 25% of r²SCAN+rVV10's value."}, {"quantity": "reaction energy with all the products on the surface, from the layer and the gas apart", "eV": {"r²SCAN+rVV10": -0.87, "optB88-vdW": -0.92, "rev-vdW-DF2": -0.68}, "agreement": "The slab's 3 methods with dispersion agree on the sign, and span 0.24 eV, or 28% of r²SCAN+rVV10's value."}], "states": [{"state": "the reaction's top", "energy_eV": -0.48, "lengths_Å": {"Mo157–O158": 2.75, "Mo157–Ru97": 2.59, "O158–Ru97": 1.95}, "height_of_its_Mo_above_the_undisturbed_layer's_highest_heavy_atom_Å": -3.5, "bonded_neighbours_Å": {"Ru97": "O158 1.95, 9 Ru at 2.57 to 2.90, Mo157 2.59", "Mo157": "O159 1.75, Cl160 2.32, Cl161 2.35, Ru96 2.56, Ru97 2.59, Ru92 2.89", "O158": "Ru97 1.95, Ru93 2.03, Ru98 2.11"}, "bader_charges_e": {"Ru97": 0.16, "Mo157": 1.66, "O158": -0.93}, "work_function_eV": 3.86, "dipole_e_Å": 1.09}, {"state": "the products on the surface", "energy_eV": -0.87, "lengths_Å": {"Mo157–O158": 3.62, "Mo157–Ru97": 3.32, "O158–Ru97": 1.92}, "height_of_its_Mo_above_the_undisturbed_layer's_highest_heavy_atom_Å": -3.5, "bonded_neighbours_Å": {"Ru97": "O158 1.92, 9 Ru at 2.58 to 2.84", "Mo157": "O159 1.75, Ru96 2.30, Ru92 3.00, Ru91 3.28, Cl160 2.31, Cl161 2.33", "O158": "Ru97 1.92, Ru93 2.01, Ru98 2.05"}, "bader_charges_e": {"Ru97": 0.27, "Mo157": 1.69, "O158": -0.88}, "work_function_eV": 3.86, "dipole_e_Å": 1.09}], "notes_on_the_results": {"doubts": ["The search moved inhibitors by up to 4.4 Å across the face, and the energies include that. No barrier to those moves was calculated, so the layer may block more than this shows."]}}, {"sort": "an attack at the inhibitor's own O–H", "equation": "[C₅H₆O₂]H* + MoO₂Cl₂ → [C₅H₆O₂]MoOCl₂(OH)*", "outcome": "DFT converged a saddle, which in the learned potential leads from the whole precursor to the products. On the way in between the inhibitors, the potential found no hump that lay above both its own top of the reaction and a level 1.1 eV under the gas. That top lies below the bound precursor, so no barrier from there was found.", "values": [{"quantity": "energy of the saddle, from the layer and the gas apart", "eV": {"r²SCAN+rVV10": -1.24, "optB88-vdW": -0.92, "rev-vdW-DF2": -0.75}, "agreement": "The slab's 3 methods with dispersion agree on the sign, and span 0.49 eV, or 40% of r²SCAN+rVV10's value."}, {"quantity": "reaction energy with all the products on the surface, from the layer and the gas apart", "eV": {"r²SCAN+rVV10": -2.57, "optB88-vdW": -2.11, "rev-vdW-DF2": -1.93}, "agreement": "The slab's 3 methods with dispersion agree on the sign, and span 0.64 eV, or 25% of r²SCAN+rVV10's value."}], "states": [{"state": "the reaction's top", "energy_eV": -1.24, "lengths_Å": {"H128–O158": 1.58, "Mo157–O121": 3.24, "O121–H128": 1.02}, "height_of_its_Mo_above_the_undisturbed_layer's_highest_heavy_atom_Å": -2.1, "bonded_neighbours_Å": {"O121": "H128 1.02, C119 1.39, Ru100 2.13", "H128": "O121 1.02", "Mo157": "O159 1.68, O158 1.86, O117 2.19, Cl161 2.32, Cl160 2.33", "O158": "Mo157 1.86, Ru99 2.07"}, "bader_charges_e": {"O121": -1.17, "H128": 0.64, "Mo157": 2.3, "O158": -1.05}, "moments_muB": {"cell": 0.63, "O121": 0.0, "H128": 0.0, "Mo157": 0.71, "O158": 0.04}, "work_function_eV": 4.34, "dipole_e_Å": 0.66}, {"state": "the products on the surface", "energy_eV": -2.57, "lengths_Å": {"H128–O158": 0.99, "Mo157–O121": 2.31, "O121–H128": 3.34}, "height_of_its_Mo_above_the_undisturbed_layer's_highest_heavy_atom_Å": -2.2, "bonded_neighbours_Å": {"O121": "C119 1.33, Ru100 2.12, Mo157 2.31", "H128": "O158 0.99", "Mo157": "O159 1.67, O158 1.98, O117 2.14, O121 2.31, Cl161 2.34, Cl160 2.36", "O158": "H128 0.99, Mo157 1.98, Ru99 2.08"}, "bader_charges_e": {"O121": -1.19, "H128": 0.64, "Mo157": 2.39, "O158": -1.18}, "moments_muB": {"cell": 0.96, "O121": 0.0, "H128": 0.01, "Mo157": 0.82, "O158": 0.02}, "work_function_eV": 4.32, "dipole_e_Å": 0.68}], "positions_Å": {"the reaction's top": "Ru99 -1.39 10.11 12.37; Ru100 -4.07 10.14 12.23; O117 -2.76 7.70 14.41; C119 -5.30 9.12 14.43; O121 -4.27 10.05 14.35; H128 -3.30 9.77 14.44; Mo157 -1.69 8.88 15.91; O158 -1.73 9.99 14.41; O159 -0.45 7.76 16.12; Cl160 -3.53 8.47 17.27; Cl161 -0.98 10.60 17.30"}}], "rates": {"celsius": [250, 400, 550], "gas_pressure_Pa": 10, "log10_collisions_with_a_site_per_second": [4.2, 4.2, 4.1], "the_whole_molecule": {"vibrations": "estimated", "entropy_of_adsorption_J_per_mol_K_at_400_C_and_1_bar": -181, "desorption": {"log10_prefactor_per_second_at_400_C": 17.4, "arrhenius_activation_energy_eV_at_400_C": {"r²SCAN+rVV10": 1.07, "rev-vdW-DF2": 0.64, "optB88-vdW": 0.87}, "log10_rate_constant_per_second": {"r²SCAN+rVV10": [7.1, 9.4, 10.8], "rev-vdW-DF2": [11.2, 12.6, "at once"], "optB88-vdW": [9.0, 10.9, 12.1], "spread": [4.1, 3.2, null]}}, "log10_share_of_sites_taken_if_it_did_not_react": {"r²SCAN+rVV10": [-2.9, -5.3, -6.7], "rev-vdW-DF2": [-7.0, -8.5, -9.4], "optB88-vdW": [-4.8, -6.7, -7.9], "spread": [4.1, 3.2, 2.7]}}, "reactions": [{"equation": "MoO₂Cl₂ → MoO₂Cl* + Cl*"}, {"equation": "MoO₂Cl₂ → MoOCl₂* + O*", "note": "By r²SCAN+rVV10 at 250 °C its product mostly falls back, so its rate rests on the assumed further step, and would be higher if that is quicker.", "vibrations": "estimated", "over_its_transition_state_from_the_bound_molecule": {"log10_prefactor_per_second_at_400_C": 13.2, "log10_rate_constant_per_second": {"r²SCAN+rVV10": [5.8, 7.4, 8.5], "rev-vdW-DF2": [8.2, 9.3, 10.0], "optB88-vdW": [8.3, 9.4, 10.1], "spread": [2.5, 2.0, 1.6]}}, "log10_rate_per_site_per_second_if_it_were_the_only_reaction": {"r²SCAN+rVV10": [-6.0, -7.7, -8.7], "rev-vdW-DF2": [-7.8, -9.1, -9.9], "optB88-vdW": [-5.6, -7.4, -8.4], "spread": [2.2, 1.7, 1.5]}}, {"equation": "[C₅H₆O₂]H* + MoO₂Cl₂ → [C₅H₆O₂]MoOCl₂(OH)*, where the inhibitor's group is in square brackets", "note": "By r²SCAN+rVV10 at 550 °C its product mostly falls back, so its rate rests on the assumed further step, and would be higher if that is quicker.", "vibrations": "estimated", "over_its_transition_state_from_the_bound_molecule": {"log10_prefactor_per_second_at_400_C": 13.2, "arrhenius_activation_energy_eV_at_400_C": {"r²SCAN+rVV10": 0.01, "rev-vdW-DF2": 0.07, "optB88-vdW": 0.14}, "log10_rate_constant_per_second": {"r²SCAN+rVV10": ["at once", 13.1, 13.1], "rev-vdW-DF2": [12.5, 12.7, 12.8], "optB88-vdW": [11.9, 12.2, 12.4], "spread": [null, 0.9, 0.7]}}, "log10_reverse_rate_constant_per_second": {"r²SCAN+rVV10": [-0.2, 2.8, 4.7], "rev-vdW-DF2": [1.3, 4.0, 5.7], "optB88-vdW": [1.1, 3.8, 5.5], "spread": [1.5, 1.2, 1.0]}, "log10_rate_of_first_reaching_its_product_per_site_per_second": {"r²SCAN+rVV10": [4.2, 4.2, 4.1], "rev-vdW-DF2": [4.2, 3.9, 3.3], "optB88-vdW": [4.2, 4.1, 3.9], "spread": [0.0, 0.3, 0.8]}, "log10_rate_per_site_per_second_if_it_were_the_only_reaction": {"r²SCAN+rVV10": [4.2, 4.1, 1.7], "rev-vdW-DF2": [3.9, 0.2, -2.2], "optB88-vdW": [4.2, 1.6, -1.1], "spread": [0.3, 3.9, 3.9]}}]}}, "on_the_layer_with_one_molecule_missing": {"the_layer_alone": {"room_above_the_roomiest_site_Å": 3.1, "work_function_eV": 3.71, "dipole_e_Å": 1.23}, "binding": {"value": {"quantity": "adsorption energy of the whole precursor, which is negative where it binds", "eV": {"r²SCAN+rVV10": -2.75, "optB88-vdW": -2.24, "rev-vdW-DF2": -2.23}, "agreement": "The slab's 3 methods with dispersion agree on the sign, and span 0.52 eV, or 19% of r²SCAN+rVV10's value."}, "held_by": "bonding of its Mo to the face's Ru, bonding of its O to the face's Ru and bonding of its Cl to the face's Ru", "shortest_distances_Å": {"its O to the face's Ru": 2.12, "its Mo to the face's Ru": 2.61}, "height_of_its_Mo_above_the_undisturbed_layer's_highest_heavy_atom_Å": -0.5, "bader_charge_of_the_bound_molecule_e": -1.02}, "reactions": [{"sort": "scission of its Mo–Cl bond", "equation": "MoO₂Cl₂ → MoO₂Cl* + Cl*", "outcome": "No barrier to the change of bonds was calculated, since in the learned potential this path's top lay over 0.4 eV under the gas, and the precursor didn't stay whole at its start.", "values": [{"quantity": "reaction energy with all the products on the surface, from the layer and the gas apart", "eV": {"r²SCAN+rVV10": -3.5, "optB88-vdW": -3.04, "rev-vdW-DF2": -2.98}, "agreement": "The slab's 3 methods with dispersion agree on the sign, and span 0.52 eV, or 15% of r²SCAN+rVV10's value."}], "states": [{"state": "the products on the surface", "energy_eV": -3.5, "lengths_Å": {"Mo143–Cl146": 3.82, "Cl146–Ru76": 2.54}, "height_of_its_Mo_above_the_undisturbed_layer's_highest_heavy_atom_Å": -0.7, "bonded_neighbours_Å": {"Ru76": "Cl146 2.54, 9 Ru at 2.58 to 2.70", "Mo143": "O144 1.77, O145 1.78, Cl147 2.31, Ru80 2.40, Ru79 2.80, Ru84 2.87", "Cl146": "Ru85 2.43, Ru81 2.49, Ru76 2.54"}, "bader_charges_e": {"Ru76": 0.07, "Mo143": 1.88, "Cl146": -0.53}, "work_function_eV": 3.98, "dipole_e_Å": 0.98}], "positions_Å": {"the products on the surface": "Ru76 12.15 0.78 12.32; Ru79 17.57 0.75 12.32; Ru80 14.79 0.73 12.35; Ru81 10.80 3.11 12.29; Ru84 16.16 3.13 12.34; Ru85 13.47 3.11 12.25; Mo143 15.82 1.23 14.46; O144 15.87 3.00 14.40; O145 17.50 0.65 14.38; Cl146 12.21 2.45 14.23; Cl147 14.65 0.80 16.40"}}, {"sort": "the reaction of a pose as DFT relaxed it", "equation": "MoO₂Cl₂ → its products* (Mo–Cl parted)", "outcome": "A pose that the learned potential had reached from the gas, with springs keeping the precursor whole, reacted as DFT relaxed it. No barrier before that pose was searched for.", "values": [{"quantity": "reaction energy with all the products on the surface, from the layer and the gas apart", "eV": {"r²SCAN+rVV10": -3.64, "optB88-vdW": -3.01, "rev-vdW-DF2": -3.03}, "agreement": "The slab's 3 methods with dispersion agree on the sign, and span 0.63 eV, or 17% of r²SCAN+rVV10's value."}], "states": [{"state": "the products on the surface", "energy_eV": -3.64, "height_of_its_Mo_above_the_undisturbed_layer's_highest_heavy_atom_Å": -0.7, "bonded_neighbours_Å": {"Mo143": "O144 1.76, O145 1.79, Cl147 2.36, Cl146 2.72, Ru84 2.53, Ru85 2.73, Ru80 2.78"}, "bader_charges_e": {"Mo143": 1.9}, "work_function_eV": 4.26, "dipole_e_Å": 0.72}]}], "not_searched": ["No further reaction was searched, since in the learned potential the precursor reacts freely with the face itself."], "rates": {"celsius": [250, 400, 550], "gas_pressure_Pa": 10, "log10_collisions_with_a_site_per_second": [4.2, 4.2, 4.1], "the_whole_molecule": {"vibrations": "estimated", "entropy_of_adsorption_J_per_mol_K_at_400_C_and_1_bar": -181, "desorption": {"log10_prefactor_per_second_at_400_C": 17.4, "arrhenius_activation_energy_eV_at_400_C": {"r²SCAN+rVV10": 2.62, "rev-vdW-DF2": 2.1, "optB88-vdW": 2.11}, "log10_rate_constant_per_second": {"r²SCAN+rVV10": [-7.9, -2.2, 1.3], "rev-vdW-DF2": [-2.9, 1.7, 4.5], "optB88-vdW": [-3.0, 1.6, 4.5], "spread": [5.0, 3.9, 3.2]}}, "log10_share_of_sites_taken_if_it_did_not_react": {"r²SCAN+rVV10": [0.0, 0.0, 0.0], "rev-vdW-DF2": [0.0, 0.0, -0.5], "optB88-vdW": [0.0, 0.0, -0.5], "spread": [0.0, 0.0, 0.5]}}, "reactions": [{"equation": "MoO₂Cl₂ → MoO₂Cl* + Cl*", "note": "No barrier was found on the path to its product, so its rate is an upper limit.", "vibrations": "from the clean face and estimated", "log10_chance_that_a_colliding_molecule_reacts_before_it_leaves": {"r²SCAN+rVV10": [0.0, 0.0, 0.0], "rev-vdW-DF2": [0.0, 0.0, -0.3], "optB88-vdW": [0.0, 0.0, -0.1], "spread": [0.0, 0.0, 0.3]}, "log10_rate_per_site_per_second_if_it_were_the_only_reaction": {"r²SCAN+rVV10": [4.2, 4.2, 4.1], "rev-vdW-DF2": [4.2, 4.2, 3.8], "optB88-vdW": [4.2, 4.2, 4.0], "spread": [0.0, 0.0, 0.3]}}, {"equation": "MoO₂Cl₂ → its products* (Mo–Cl parted)", "note": "No barrier was found on the path to its product, so its rate is an upper limit.", "vibrations": "estimated", "log10_chance_that_a_colliding_molecule_reacts_before_it_leaves": {"r²SCAN+rVV10": [0.0, 0.0, 0.0], "rev-vdW-DF2": [0.0, 0.0, -0.1], "optB88-vdW": [0.0, 0.0, -0.2], "spread": [0.0, 0.0, 0.2]}, "log10_rate_per_site_per_second_if_it_were_the_only_reaction": {"r²SCAN+rVV10": [4.2, 4.2, 4.1], "rev-vdW-DF2": [4.2, 4.2, 4.0], "optB88-vdW": [4.2, 4.2, 3.9], "spread": [0.0, 0.0, 0.2]}}]}}, "run_times": ["annealing of the layer with the learned potential PET-MAD and D3(BJ), 2 runs (142 to 156 atoms): 368 to 1,470 s each on 16 vCPUs (AMD EPYC).", "search for the precursor's poses on the layer with the learned potential PET-MAD and D3(BJ), 2 runs (147 to 161 atoms): 554 to 842 s each on 16 vCPUs (AMD EPYC, Intel Xeon).", "search for the precursor's reaction in the layer with the learned potential PET-MAD and D3(BJ), 4 runs (147 to 161 atoms): 2,235 to 4,452 s each on 16 vCPUs (AMD EPYC, Intel Xeon).", "r²SCAN+rVV10 relaxation of a molecule in the DFT code, with the learned potential PET-MAD choosing the steps (5 atoms): 22 s on 8 vCPUs (AMD EPYC).", "r²SCAN+rVV10 single point of a molecule in the DFT code, with a search for lower electronic states (5 atoms): 33 s on 8 vCPUs (AMD EPYC).", "r²SCAN+rVV10 relaxation, with the learned potential PET-MAD choosing the steps, 12 runs (142 to 161 atoms): 108 to 1,165 s each on 16 vCPUs (AMD EPYC, Intel Xeon).", "anneals by molecular dynamics, and relaxations with a learned potential, and not DFT, 6 runs (147 to 161 atoms): 63 to 192 s each on one shared H100.", "r²SCAN+rVV10 single point, with a search for lower electronic states, 12 runs (142 to 161 atoms): 1,522 to 6,301 s each on 16 vCPUs (AMD EPYC, Intel Xeon).", "r²SCAN+rVV10 relaxation, with the learned potential PET-MAD choosing the steps, 2 runs (161 atoms): 2,130 to 2,526 s each on 32 vCPUs (Intel Xeon).", "r²SCAN+rVV10 single point, with a search for lower electronic states, 3 runs (161 atoms): 679 to 2,396 s each on 32 vCPUs (Intel Xeon).", "r²SCAN+rVV10 held relaxation, with the learned potential PET-MAD choosing the steps (161 atoms): 255 s on 16 vCPUs (AMD EPYC).", "r²SCAN+rVV10 search for a saddle in the DFT code, with the learned potential PET-MAD choosing the steps, 3 runs (161 atoms): 546 to 1,534 s each on 16 vCPUs (AMD EPYC, Intel Xeon).", "r²SCAN+rVV10 search for a saddle in the DFT code, with the learned potential PET-MAD choosing the steps (161 atoms): 1,479 s on 32 vCPUs (AMD EPYC).", "rev-vdW-DF2 single point, with a search for lower electronic states, 9 runs (142 to 161 atoms): 594 to 1,213 s each on 16 vCPUs (AMD EPYC, Intel Xeon).", "optB88-vdW single point, with a search for lower electronic states, 9 runs (142 to 161 atoms): 642 to 4,033 s each on 16 vCPUs (AMD EPYC, Intel Xeon).", "rev-vdW-DF2 single point of a molecule in the DFT code, with a search for lower electronic states (5 atoms): 16 s on 8 vCPUs (AMD EPYC).", "optB88-vdW single point of a molecule in the DFT code, with a search for lower electronic states (5 atoms): 15 s on 8 vCPUs (AMD EPYC).", "rev-vdW-DF2 single point, with a search for lower electronic states, 3 runs (161 atoms): 545 to 1,101 s each on 32 vCPUs (Intel Xeon).", "optB88-vdW single point, with a search for lower electronic states, 3 runs (161 atoms): 356 to 1,312 s each on 32 vCPUs (AMD EPYC, Intel Xeon)."]}